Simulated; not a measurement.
{"step": "N(CH3)2* → CH3NCH2* + H*", "face": "RuAl(100)", "about": "Part of a network of reactions for the thermal atomic layer deposition of RuAl on itself. The slab was cut from the crystal at rev-vdW-DF2's lattice (a = 2.993 Å), and is 8.8 Å thick, with its lowest 57% of atoms held and Al outermost. In rev-vdW-DF2 it had the lowest surface energy of 8 endings of 5 low-index faces that aren't polar, each in its smallest cell, at chemical potentials midway between those of the film's equilibria with its two neighbouring solids. In rev-vdW-DF2's tests of this slab with Cl, CO and an adatom, a finer k-mesh than the energies' moved an energy of adsorption by up to 0.02 eV (0.9%), a wider cell (where the site was the same) by 0.02 eV (0.9%), and more held layers by 0.02 eV (1.2%), where the percentages are of those energies' mean size.", "method": "Plane-wave PAW DFT in our DFT code. rev-vdW-DF2 made the structures and vibrations, from starts that learned potentials proposed, and r²SCAN+rVV10, optB88-vdW and RPBE are single points on those structures. optB88-vdW is close kin to rev-vdW-DF2, so their agreement shows little, and RPBE has no dispersion, so it binds large fragments too weakly. A star marks what is adsorbed. Each fragment is alone in its cell on a clean face, where a film that grows is crowded and rough. Energies are electronic, with no zero-point energy unless they say so. The slab is Al48Ru36, with its lowest 48 atoms held, in a cell of 1.07 nm² by 25 Å, with a dipole correction. Its k-mesh is 2×2 shifted for structures and 3×3 for energies, which are extrapolated from a Gaussian smearing of 0.2 eV. Each energy had a search for lower electronic states. rev-vdW-DF2's also tested for a magnet, and the other methods have spin only where it found one. Wavenumbers are with the slab held still, so by the reduced mass the stretch of a bond to one of its atoms is too low, by up to about half where that atom is much the lighter. Reactants and products are each at their lowest found, and apart, from runs that aren't among those timed here. Atoms count as bonded within 1.22 times the sum of their covalent radii plus 0.1 Å, and hollows of different stacking aren't told apart.", "search": "The learned potential PET-MAD began 18 scans and 40 guesses with the bonds half made, and refined the lowest, which it also tried at 24 other places. Another learned potential climbed from 32 copies of the lowest tops. DFT tried 2 of the lowest paths, and a lower one may exist. Moves between sites and conformers are taken to be faster than the step. One calculator jumped between all these structures, which is the likely cause of any warning on its trajectory's energy.", "known_errors": ["Against 15 barriers of small molecules on Ru, Rh, Ir and NiAl, derived from measurements (three are those of functionals that match molecular beams, one of them RPBE), the mean absolute error was 0.41 eV (46% of the mean size) in rev-vdW-DF2, 0.50 (55%) in r²SCAN+rVV10, 0.35 (39%) in optB88-vdW and 0.16 (18%) in RPBE. On average rev-vdW-DF2 put the 7 from the gas 0.56 eV (77%) too low, the 5 splittings on the surface 0.29 eV (31%) too low and the 3 recombinations 0.28 eV (22%) too high. In rev-vdW-DF2, 29 differences between them of over 0.2 eV (0.87 on average) were 58% off, and 86% had the right sign. So rev-vdW-DF2 missed our pass mark (0.2 eV and 25%, with differences under 50% off and 85% right in sign). RPBE met it. Trends between faces are barely tested. No measured case had a halogen, a precursor or a large ligand, or was on Mo or a silicide.", "A random 162 steps were searched again on PET-MAD alone, about three times as hard and from another seed. In rev-vdW-DF2 its top was over 0.1 eV lower (about 14% of a typical barrier) in 24, and that much higher in 11. Only 10 of the lower ones were converged saddles that lead to the products, and those were at most 0.5 eV lower.", "As a test of the program alone, VASP made r²SCAN+rVV10 single points on the same structures for 1099 steps of smaller fragments without spin. Its barriers differed from our DFT code's by a mean 0.004 eV (0.6% of their mean size), and by at most 0.03."], "outcome": "The top is a saddle that was converged on DFT's forces, with a negative curvature along its mode. DFT relaxations from its two sides gave the structures before and after it. Those could stop at 0.05 eV/Å, so either may be a shelf and no true minimum.", "top_above_the_reactants_eV": {"r²SCAN+rVV10": 1.28, "optB88-vdW": 1.17, "RPBE": 1.16}, "reaction_energy_eV": {"rev-vdW-DF2": 0.45, "r²SCAN+rVV10": 0.68, "optB88-vdW": 0.35, "RPBE": 0.45, "range": "0.33 eV, 68% of their mean size (0.33 eV without RPBE)", "signs": "agree"}, "rates": {"about": "By transition-state theory, at kT/h over the highest in free energy of the top and the two sides, with no tunnelling, diffusion or count of equivalent paths. Where two fragments meet, a constant is per site, and is to be multiplied by both coverages. The adsorbate's atoms vibrate harmonically on a rigid slab, with imaginary modes and those under 50 cm⁻¹ raised to that, which understates the entropy of what is loosely bound.", "°C": [200, 300, 400], "forward": {"rev-vdW-DF2_zero_point_change_to_the_top_eV": -0.18, "rev-vdW-DF2_prefactor_over_the_top_at_300_°C_per_s": "1.6e+13", "log10_rate_constant_per_s": {"rev-vdW-DF2": [2.4, 4.4, 5.7], "r²SCAN+rVV10": [1.3, 3.5, 5.0], "optB88-vdW": [2.5, 4.5, 5.8], "RPBE": [2.6, 4.5, 5.9], "range": [1.3, 1.0, 0.9], "range_without_RPBE": [1.2, 1.0, 0.8]}}, "backward": {"rev-vdW-DF2_zero_point_change_to_the_top_eV": -0.01, "rev-vdW-DF2_prefactor_over_the_top_at_300_°C_per_s": "3.0e+13", "log10_rate_constant_per_s": {"rev-vdW-DF2": [5.7, 7.1, 8.1], "r²SCAN+rVV10": [7.1, 8.3, 9.1], "optB88-vdW": [4.9, 6.4, 7.5], "RPBE": [5.9, 7.3, 8.3], "range": [2.2, 1.9, 1.6], "range_without_RPBE": [2.2, 1.9, 1.6]}}}, "in_rev-vdW-DF2": {"apart": {"N(CH3)2*": "N to 2 Al", "CH3NCH2*": "C to 1 Al; N to 2 Al", "H*": "H to 1 Al"}, "along_the_path": {"before": {"eV_against_the_top_on_the_structures_mesh": -1.01, "parting_C6–H8_Å": 1.12, "bonded": "N to 1 Al"}, "top": {"eV_against_the_top_on_the_structures_mesh": 0.0, "parting_C6–H8_Å": 1.85, "bonded": "N to 1 Al; H to 1 Al"}, "after": {"eV_against_the_top_on_the_structures_mesh": -0.34, "parting_C6–H8_Å": 3.19, "bonded": "N to 1 Al; H to 1 Al"}}, "at_the_top": {"bonds_to_the_slab_Å": {"N5–Al(s)": [2.03], "H8–Al(s)": [1.78]}, "own_bonds_Å": {"C1–H2": 1.1, "C1–H3": 1.1, "C1–H4": 1.1, "C1–N5": 1.47, "N5–C6": 1.32, "C6–H7": 1.1, "C6–H9": 1.09}, "bader_charge_e": -0.97, "bader_charges_e": {"C1": 0.32, "H2": -0.0, "H3": 0.01, "H4": 0.01, "N5": -1.34, "C6": 0.57, "H7": -0.01, "H8": -0.57, "H9": 0.05}, "work_function_eV": {"clean": 3.36, "with_it": 3.06}, "largest_move_of_a_slab_atom_Å": 0.25, "wavenumbers_cm-1": "517i 76 104 116 178 230 287 395 529 610 786 921 965 1068 1092 1181 1195 1362 1389 1418 1436 1508 2892 2957 2963 3000 3061"}}, "run_times": ["a search for a fragment's poses with the learned potential PET-MAD (93 atoms): 432 s on 16 vCPUs (AMD EPYC).", "a search for a step's saddles with the learned potential PET-MAD (93 atoms): 719 s on 16 vCPUs (AMD EPYC).", "rev-vdW-DF2 search for a saddle and its ends in our DFT code, with the learned potential PET-MAD choosing the steps (93 atoms): 2,618 s on 16 vCPUs (AMD EPYC).", "rev-vdW-DF2 relaxation of a slab in our DFT code (84 atoms): 28 s on 16 vCPUs (AMD EPYC).", "rev-vdW-DF2 single point on a slab in our DFT code, with a search for lower electronic states, 3 runs (84 to 93 atoms): 19 to 214 s each on 16 vCPUs (AMD EPYC).", "r²SCAN+rVV10 single point on a slab in our DFT code, with a search for lower electronic states, 2 runs (84 to 93 atoms): 89 to 213 s each on 16 vCPUs (AMD EPYC).", "optB88-vdW single point on a slab in our DFT code, with a search for lower electronic states, 2 runs (84 to 93 atoms): 42 to 98 s each on 16 vCPUs (AMD EPYC).", "RPBE single point on a slab in our DFT code, with a search for lower electronic states, 2 runs (84 to 93 atoms): 21 to 40 s each on 16 vCPUs (AMD EPYC).", "searches for saddles and their ends with a learned potential, and not DFT (93 atoms): 10 s on one shared H100.", "rev-vdW-DF2 force constants of an adsorbate by finite differences in our DFT code, 2 runs (93 atoms): 341 to 402 s each on 16 vCPUs (AMD EPYC)."]}